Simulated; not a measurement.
{"material": "F-43m InAs(110) on Pnma GeSe(001)", "family": "junctions of semiconductors and insulators", "design": {"substrate": "GeSe", "film": "InAs", "fit": 1}, "method": "One abrupt interface between two stoichiometric slabs in vacuum, at 0 K, with the film strained to the substrate. Indices are on the axes of each space group's standard setting. Each crystal was relaxed beforehand in r²SCAN+rVV10 in VASP. The learned potential PET-MAD ranked its faces and endings, and with D3 chose the arrangement, and but for magnetic metals and some other magnets set the film's thinning and inner displacements and each slab's far face, which DFT holds as they are. r²SCAN+rVV10 in our DFT code (PAW, 480 eV, dipole correction) relaxed up to 6 Å on each side of the interface, and the same atoms of each slab alone, for up to three pairs of endings. The values are those of the pair with the highest work of separation less the cost of its two cuts, which is the potential's less what the bare slabs gain in DFT. Band edges are those of the unstrained bulk crystals in HSE06, plus any spin–orbit shift from r²SCAN in VASP, lined up by the atoms' potentials in each slab's middle, and followed to the interface along any field there.", "check_against_measurements": {"summary": "The valence offsets were compared with published measurements on 103 pairs, whatever face was measured, and the conduction offsets on 40, many of them derived from measured gaps. They were 0.91 and 0.93 eV off (root mean square). Half of the valence offsets were within 0.38 eV, but 19 missed by over 1 eV, and the worst by 3.9 eV. Sorted afterwards, those with a face that is said to be made neutral by a partly filled plane, or with a warning of a field, did no better than predicting no change, and those with a gap of over 6 eV were about 1.2 eV off. The work and the dipole are unchecked. About a fifth of the library was added after this comparison: most of its magnets, ordered alloys and semimetals, every crystal of over 24 atoms, and those with Pr, Nd or a noble gas.", "properties": {"valence offset": {"bar": "missed, with a mean error in a change of 0.92 eV, against a bar of 0.35 and 1.76 for predicting no change", "least_change_taken_as_resolved": "0.95 eV"}, "conduction offset": {"bar": "missed, with a mean error in a change of 0.70 eV, against a bar of 0.35 and 1.42 for predicting no change", "least_change_taken_as_resolved": "0.95 eV"}}}, "known_limit": "Our DFT code often warns that a k-mesh, which is shifted off Γ, lacks the crystal's symmetry. For 107 bulk crystals with that warning, the HSE06 gaps were within 0.1 eV of VASP's. Its effect on the slabs is untested.", "warnings": ["Nothing tests how far the two crystals would react in time, or whether this interface could be grown. Other faces, endings or oxygen contents can give very different values."], "caution": "Some of these results are doubtful; see the notes after them.", "substrate": {"formula": "GeSe", "space_group": "Pnma", "lattice_lengths_A": [10.904, 3.785, 4.571], "face": "(001)", "cells_in_the_ending": 1, "outer_planes_before_relaxing": "Ge, Se₂ at 1.8 Å, Ge at 2.3 Å", "on_the_relaxed_bare_face": "each element's outermost atom lies at a depth of 0.0 Å for Ge and 1.2 Å for Se", "hse06_gap_eV": 1.33, "r2scan_rvv10_gap_without_spin_orbit_coupling_eV": 1.04, "spin_orbit_coupling_included": true, "bare_ionisation_energy_eV": 4.86, "bare_electron_affinity_eV": 3.53}, "film": {"formula": "InAs", "space_group": "F-43m", "lattice_lengths_A": [6.088, 6.088, 6.088], "face": "(110)", "cells_in_the_ending": 1, "outer_planes_before_relaxing": "InAs, InAs at 2.2 Å", "on_the_relaxed_bare_face": "each element's outermost atom lies at a depth of 0.0 Å for As and 0.7 Å for In", "note": "The lattice lengths are the unstrained crystal's, and the bare levels the strained film's.", "hse06_gap_eV": 0.29, "r2scan_rvv10_gap_without_spin_orbit_coupling_eV": 0.12, "spin_orbit_coupling_included": true, "bare_ionisation_energy_eV": 5.18, "bare_electron_affinity_eV": 4.89}, "fit": "3 cells of InAs(110) on 2 of GeSe(001), with [1-1-2] along [010], in 82.6 Å² and 146 atoms; the film is strained by +3.4% and +1.5% in the plane and −1.6% along its normal", "values": {"valence_offset_eV": -0.22, "conduction_offset_eV": -1.26, "work_of_separation_J_per_m2": 0.41, "shortest_distance_across_A": 2.48, "interface_dipole_eV": 0.1, "alignment": "staggered (type II), with the lower conduction edge in InAs and the higher valence edge in GeSe"}, "standard_errors": {"valence_offset_eV": 0.2, "conduction_offset_eV": 0.2, "interface_dipole_eV": 0.2}, "definitions": {"valence_offset_eV": "The film's valence edge less the substrate's.", "conduction_offset_eV": "The film's conduction edge less the substrate's.", "work_of_separation_J_per_m2": "The energy to part the interface into two relaxed slabs, with the film still strained.", "shortest_distance_across_A": "The shortest distance between an atom of the substrate and one of the film.", "interface_dipole_eV": "How far joining raises the film's levels against the substrate's, from where a common vacuum level puts them.", "standard_errors": "Rough allowances for tied endings, a field in a slab, charge in r²SCAN's bands or a semimetal's gap on the k-mesh. They aren't statistical, and leave out the method's own error."}, "search": ["the learned potential PET-MAD, with D3's dispersion, relaxed 32 placings, and has a work of separation of 0.39 J/m² for this one", "GeSe ends, before relaxing and in one cell of its face, in Ge, Se₂ at 1.8 Å, Ge at 2.3 Å", "InAs ends, before relaxing and in one cell of its face, in InAs, InAs at 2.2 Å"], "other_endings": [], "bonding": "shortest distance across 2.48 Å (As–Ge, the film's atom first); contacts within 1.17 times their covalent radii and 0.7 Å of both atoms' shortest: As–Ge 1.2 per nm² at 2.48 Å, In–Ge 1.2 per nm² at 2.69 Å, In–Se 1.2 per nm² at 2.81 Å", "structure": {"cell_A": [[7.571, 0.0, 0.0], [0.0, 10.904, 0.0], [0.0, 0.0, 60.48]], "symbols": "Ge Se Se Ge Ge Se Se Ge Ge Se Se Ge Ge Se Se Ge Ge Se Se Ge Ge Se Se Ge Ge Se Se Ge Ge Se Se Ge Ge Se Se Ge Ge Se Se Ge Ge Se Se Ge Ge Se Se Ge Ge Se Se Ge Ge Se Se Ge Ge Se Se Ge Ge Se Se Ge Ge Se Se Ge Ge Se Se Ge Ge Se Se Ge Ge Se Se Ge In As In As In As In As In As In As In As In As In As In As In As In As In As In As In As In As In As In As In As In As In As In As In As In As In As In As In As In As In As In As In As In As In As", "substrate_atoms": 80, "positions_from_the_learned_potential_A": [[2.84, 0.51, 7.12], [0.95, 1.53, 8.48], [2.84, 9.2, 8.4], [0.94, 4.1, 8.95], [0.94, 9.58, 10.08], [2.84, 3.81, 10.61], [0.95, 7.09, 10.7], [2.84, 1.29, 11.27], [2.84, 6.82, 12.39], [0.95, 1.61, 12.95], [2.84, 9.29, 13.06], [0.95, 4.11, 13.54], [0.95, 9.56, 14.76], [2.84, 3.84, 15.24], [0.95, 7.06, 15.34], [2.84, 1.34, 15.82], [2.84, 6.8, 17.04], [0.95, 1.61, 17.52], [2.84, 9.29, 17.63], [0.95, 4.11, 18.11], [0.95, 9.56, 19.33], [2.84, 3.84, 19.81], [0.95, 7.06, 19.91], [2.84, 1.34, 20.39], [2.84, 6.8, 21.62], [0.95, 1.61, 22.1], [2.84, 9.29, 22.2], [0.95, 4.11, 22.68], [0.95, 9.56, 23.9], [2.84, 3.84, 24.38], [0.95, 7.06, 24.47], [2.84, 1.35, 25.05], [2.87, 6.74, 26.14], [0.89, 1.58, 26.7], [2.88, 9.27, 26.78], [1.02, 4.03, 27.42], [0.91, 9.61, 28.42], [2.73, 3.34, 29.1], [1.04, 7.04, 28.8], [2.78, 7.69, 30.6], [6.62, 0.51, 7.12], [4.73, 1.53, 8.48], [6.62, 9.2, 8.4], [4.73, 4.1, 8.95], [4.73, 9.58, 10.08], [6.62, 3.81, 10.61], [4.73, 7.09, 10.7], [6.62, 1.29, 11.27], [6.63, 6.82, 12.39], [4.73, 1.61, 12.95], [6.62, 9.29, 13.06], [4.73, 4.11, 13.54], [4.73, 9.56, 14.76], [6.62, 3.84, 15.24], [4.73, 7.06, 15.34], [6.62, 1.34, 15.82], [6.62, 6.8, 17.04], [4.73, 1.61, 17.52], [6.62, 9.29, 17.63], [4.73, 4.11, 18.11], [4.73, 9.56, 19.33], [6.62, 3.84, 19.81], [4.73, 7.06, 19.91], [6.62, 1.34, 20.39], [6.62, 6.8, 21.62], [4.73, 1.61, 22.1], [6.62, 9.29, 22.2], [4.73, 4.11, 22.68], [4.73, 9.56, 23.9], [6.62, 3.84, 24.38], [4.75, 7.06, 24.43], [6.6, 1.35, 24.99], [6.63, 6.79, 26.14], [4.77, 1.58, 26.74], [6.61, 9.29, 26.72], [4.6, 4.01, 27.54], [4.78, 9.54, 28.44], [6.67, 3.78, 29.09], [4.67, 6.97, 28.95], [6.69, 6.07, 30.01], [5.17, 10.63, 52.65], [7.46, 9.53, 53.36], [1.03, 10.36, 51.1], [1.0, 2.14, 51.02], [4.83, 10.37, 48.89], [7.34, 9.43, 48.93], [1.04, 10.36, 46.8], [1.01, 2.15, 46.8], [4.82, 10.36, 44.68], [7.32, 9.42, 44.68], [1.04, 10.36, 42.57], [3.53, 9.42, 42.57], [4.82, 10.36, 40.45], [7.32, 9.42, 40.45], [1.04, 10.36, 38.33], [1.01, 2.15, 38.33], [4.83, 10.37, 36.25], [7.35, 9.46, 36.17], [0.99, 10.39, 33.96], [1.07, 2.19, 33.93], [5.07, 10.51, 32.38], [7.4, 9.44, 31.76], [0.12, 6.99, 52.65], [2.42, 5.9, 53.36], [3.55, 6.72, 51.1], [3.52, 9.41, 51.02], [7.36, 6.73, 48.89], [2.3, 5.8, 48.93], [3.56, 6.72, 46.8], [3.53, 9.42, 46.8], [7.34, 6.72, 44.68], [2.27, 5.78, 44.68], [3.56, 6.72, 42.57], [6.06, 5.78, 42.57], [7.34, 6.72, 40.45], [2.27, 5.78, 40.45], [3.56, 6.72, 38.33], [3.53, 9.42, 38.33], [7.37, 6.77, 36.29], [2.24, 5.75, 36.27], [3.58, 6.75, 34.25], [3.49, 9.42, 34.14], [7.35, 6.9, 32.49], [2.26, 5.86, 32.16], [2.64, 3.36, 52.65], [4.94, 2.26, 53.36], [6.08, 3.09, 51.1], [6.05, 5.78, 51.02], [2.31, 3.1, 48.89], [4.82, 2.16, 48.93], [6.08, 3.09, 46.8], [6.06, 5.78, 46.8], [2.3, 3.09, 44.68], [4.8, 2.15, 44.68], [6.08, 3.09, 42.57], [1.01, 2.15, 42.57], [2.3, 3.09, 40.45], [4.8, 2.15, 40.45], [6.08, 3.09, 38.33], [6.06, 5.78, 38.33], [2.29, 3.05, 36.17], [4.82, 2.15, 36.19], [6.08, 2.99, 34.0], [5.99, 5.68, 34.3], [2.68, 3.19, 32.0], [5.06, 2.16, 31.71]], "relaxed_positions_A": [[2.84, 0.51, 7.12], [0.95, 1.53, 8.48], [2.84, 9.2, 8.4], [0.94, 4.1, 8.95], [0.94, 9.58, 10.08], [2.84, 3.81, 10.61], [0.95, 7.09, 10.7], [2.84, 1.29, 11.27], [2.84, 6.82, 12.39], [0.95, 1.61, 12.95], [2.84, 9.29, 13.06], [0.95, 4.11, 13.54], [0.95, 9.56, 14.76], [2.84, 3.84, 15.24], [0.95, 7.06, 15.34], [2.84, 1.34, 15.82], [2.84, 6.8, 17.04], [0.95, 1.61, 17.52], [2.84, 9.29, 17.63], [0.95, 4.11, 18.11], [0.95, 9.56, 19.33], [2.84, 3.84, 19.81], [0.95, 7.06, 19.91], [2.84, 1.34, 20.39], [2.84, 6.8, 21.62], [0.95, 1.61, 22.1], [2.84, 9.29, 22.2], [0.95, 4.11, 22.68], [0.95, 9.56, 23.9], [2.84, 3.84, 24.38], [0.95, 7.06, 24.48], [2.84, 1.36, 25.06], [2.86, 6.72, 26.13], [0.88, 1.59, 26.71], [2.88, 9.28, 26.75], [1.03, 4.04, 27.42], [0.92, 9.6, 28.41], [2.71, 3.31, 29.14], [1.04, 7.02, 28.8], [2.77, 7.7, 30.56], [6.62, 0.51, 7.12], [4.73, 1.53, 8.48], [6.62, 9.2, 8.4], [4.73, 4.1, 8.95], [4.73, 9.58, 10.08], [6.62, 3.81, 10.61], [4.73, 7.09, 10.7], [6.62, 1.29, 11.27], [6.63, 6.82, 12.39], [4.73, 1.61, 12.95], [6.62, 9.29, 13.06], [4.73, 4.11, 13.54], [4.73, 9.56, 14.76], [6.62, 3.84, 15.24], [4.73, 7.06, 15.34], [6.62, 1.34, 15.82], [6.62, 6.8, 17.04], [4.73, 1.61, 17.52], [6.62, 9.29, 17.63], [4.73, 4.11, 18.11], [4.73, 9.56, 19.33], [6.62, 3.84, 19.81], [4.73, 7.06, 19.91], [6.62, 1.34, 20.39], [6.62, 6.8, 21.62], [4.73, 1.61, 22.1], [6.62, 9.29, 22.2], [4.73, 4.11, 22.68], [4.73, 9.56, 23.9], [6.62, 3.84, 24.38], [4.75, 7.05, 24.44], [6.6, 1.35, 24.98], [6.62, 6.78, 26.15], [4.77, 1.59, 26.76], [6.6, 9.29, 26.71], [4.58, 4.01, 27.55], [4.77, 9.53, 28.44], [6.66, 3.79, 29.09], [4.65, 6.95, 28.93], [6.67, 6.07, 30.02], [5.17, 10.63, 52.66], [7.47, 9.53, 53.37], [1.04, 10.36, 51.12], [1.0, 2.14, 51.03], [4.84, 10.37, 48.9], [7.35, 9.43, 48.94], [1.04, 10.36, 46.82], [1.02, 2.15, 46.82], [4.83, 10.36, 44.7], [7.33, 9.42, 44.7], [1.04, 10.36, 42.58], [3.54, 9.42, 42.58], [4.83, 10.36, 40.46], [7.33, 9.42, 40.46], [1.04, 10.36, 38.35], [1.02, 2.15, 38.35], [4.84, 10.38, 36.25], [7.35, 9.46, 36.18], [1.0, 10.4, 33.97], [1.08, 2.2, 33.94], [5.11, 10.54, 32.4], [7.41, 9.45, 31.76], [0.13, 6.99, 52.66], [2.42, 5.9, 53.37], [3.56, 6.72, 51.12], [3.53, 9.41, 51.03], [7.36, 6.73, 48.9], [2.3, 5.8, 48.94], [3.57, 6.72, 46.82], [3.54, 9.42, 46.82], [7.35, 6.72, 44.7], [2.28, 5.78, 44.7], [3.57, 6.72, 42.58], [6.06, 5.78, 42.58], [7.35, 6.72, 40.46], [2.28, 5.78, 40.46], [3.57, 6.72, 38.35], [3.54, 9.42, 38.35], [7.37, 6.77, 36.29], [2.26, 5.75, 36.28], [3.58, 6.77, 34.24], [3.5, 9.43, 34.15], [7.36, 6.91, 32.48], [2.26, 5.88, 32.16], [2.65, 3.36, 52.66], [4.95, 2.26, 53.37], [6.08, 3.09, 51.12], [6.05, 5.78, 51.03], [2.32, 3.1, 48.9], [4.83, 2.16, 48.94], [6.09, 3.09, 46.82], [6.06, 5.78, 46.82], [2.3, 3.09, 44.7], [4.8, 2.15, 44.7], [6.09, 3.09, 42.58], [1.02, 2.15, 42.58], [2.3, 3.09, 40.46], [4.8, 2.15, 40.46], [6.09, 3.09, 38.35], [6.06, 5.78, 38.35], [2.3, 3.04, 36.17], [4.83, 2.16, 36.21], [6.09, 2.99, 34.0], [6.0, 5.69, 34.3], [2.67, 3.2, 31.95], [5.07, 2.16, 31.71]], "largest_force_eV_per_A": 0.043}, "notes_on_the_results": {"warnings": ["r²SCAN all but closes InAs's gap, so its edges are less sure.", "In r²SCAN's narrower gaps the two crystals' bands overlap, so charge that passes between them may make the offsets too small.", "The calculated cell of GeSe differs in shape from its measured one by over 5%, so the fit and the strains may not be the real crystal's."]}, "run_times": ["structure search with the learned potential PET-MAD and D3 (146 atoms): 325 s on 16 vCPUs (AMD EPYC).", "r²SCAN+rVV10 potentials and edges of a bulk crystal in our DFT code, 2 runs (2 to 8 atoms): 4 to 7 s each on 16 vCPUs (AMD EPYC).", "HSE06 band edges of a bulk crystal in our DFT code, 2 runs (2 to 8 atoms): 6 to 10 s each on 16 vCPUs (AMD EPYC).", "r²SCAN+rVV10 relaxation of a slab in our DFT code, 3 runs (66 to 146 atoms): 68 to 462 s each on 16 vCPUs (AMD EPYC, Intel Xeon).", "r²SCAN+rVV10 single point of a slab in our DFT code, 3 runs (66 to 146 atoms): 110 to 501 s each on 16 vCPUs (Intel Xeon)."]}